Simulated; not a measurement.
{"formula": "LaRu2Ga5", "space_group": "Immm", "property": "optical response and colour of a metal", "method": {"name": "r²SCAN", "program": "dft", "known_error": "In our tests on 21 metals, its reflectance near 633 nm missed the measured one by 4 percentage points in the median, but by 19 to 28 in copper, TiN and AuAl₂, and in an earlier test by 38 in VN."}, "notes": ["The spectrum is that of independent particles, without local fields or spin–orbit coupling. The free electrons' damping isn't calculated, but taken as 0.1 eV. The transitions between bands are smeared by 0.1 eV, and their lifetimes, which would smooth peaks and dips, are left out.", "A reflectance is a flat surface's at normal incidence, and the colour is that of its mirror reflection in daylight. They and ε are means over polarisations. The film is free-standing and has that mean ε, and the sunlight is AM1.5G. The sphere is far smaller than the wavelength, and a value for a range is a mean over photon energy. The dip is the lowest clear local minimum from 390 to 750 nm, and its place is only rough.", "r²SCAN misplaces the f levels of La, so the transitions from or to them are unreliable.", "The lowest plasmon is taken as the first energy at which ε₁ rises through zero with an ε₂ under 2, or under 5 if that zero is sharp. The strongest peak of energy loss can lie far higher. Over 8 eV ε₁ often grazes zero, so the plasmon can be many eV wide, and another zero could have counted. Its energy hasn't been tested against measurement."], "values": {"unscreened_plasma_energy_of_free_electrons_eV": 3.98, "least_unscreened_plasma_energy_over_polarisations_eV": 3.01, "polarisation_of_plasmon_and_onset": "along a", "lowest_plasmon_eV": 14.09, "interband_onset_eV": null, "reflectance_percent": {"450 nm": 43, "550 nm": 51, "633 nm": 55, "650 nm": 55}, "permittivity_at_633_nm": {"ε1": -2.6, "ε2": 16}, "dip_in_reflectance": {"wavelength_nm": 410, "reflectance_percent": 39}, "interband_ε2": {"0.5 eV": 64, "0.75 eV": 51, "1 eV": 35, "1.25 eV": 27, "1.5 eV": 24, "2 eV": 16, "3 eV": 10, "5 eV": 9.2}, "plasmonic_quality_−ε1/ε2_at_633_nm": 0.16, "colour_CIELAB": {"L*": 77, "a*": 1, "b*": 9, "C*": 9}, "sunlight_absorbed_by_an_opaque_piece_percent": 42, "daylight_through_a_10_nm_film_percent": 31, "width_of_hyperbolic_range_eV": 0.0, "absorption_of_a_small_sphere_in_water_um2_per_um3": {"400 to 700 nm": 19, "700 to 1350 nm": 5.8}, "mean_interband_ε2_from_800_to_2500_nm": 39}, "structure": {"cell": {"a": 4.053, "b": 6.991, "c": 10.322}, "sites": [["La", "2a", 0, 0, 0], ["Ru", "4j", 0.5, 0, 0.2683], ["Ga", "2d", 0.5, 0, 0.5], ["Ga", "8l", 0, 0.1943, 0.3496]], "relaxed_in": "r²SCAN", "starting_structure": "a calculated one from the Alexandria database"}, "ground_state": {"method": "r²SCAN", "program": "dft", "energy_above_hull_meV_per_atom": 90, "magnetic_order": "none"}, "notes_on_the_results": {"notes": ["The free electrons' plasma energy is 3.98 eV (5.0 along a, 3.7 along b and 3.0 along c). The plasmon is given for light polarised along a, where the crystal conducts best. That polarisation's ε₁ first rises through zero at 2.66 eV, but with an ε₂ of 11 that is too damped to count as a plasmon. The lowest zero that is sharp, or has little loss, is the plasmon at 14.09 eV.", "Up to 8 eV, the mean ε₂ of the transitions between bands has a local peak of 11 at 5.8 eV. For light polarised along a, the ε₂ of the transitions between bands is already over 1 at 0.3 eV, the lowest energy that is looked at, so no onset is given. A clear window, in which it stays under 1 just above the plasmon, is looked for only where the plasmon lies under 5 eV.", "At 633 nm, by axis, ε is −3.3 + 15i along a, −9.2 + 17i along b and 4.6 + 16i along c. Depending on the polarisation, it reflects 54% along a, 64% along b and 47% along c, a contrast of 17 points.", "The absorption of a small sphere of it in water has no strong, clear peak between 0.5 and 5 eV, but rises to 49 μm² per μm³ by 5 eV. The sphere's plasmon needs ε₁ near −3.5 and a small ε₂.", "From 1.63 eV to 2.53 eV, ε₁ is negative for one polarisation and positive for another, and that is the widest of several such stretches. But to count as hyperbolic it has to be larger in size than ε₂ in both, and no such range is 0.05 eV wide. Within that stretch it comes nearest at 1.88 eV, where ε is −4.4 + 16i along a, −8.9 + 18i along b and 4.6 + 16i along c."]}, "run_times": {"this_property": ["r²SCAN single point with independent-particle optics (8 atoms, 540 k-points, 270-point k-mesh for the optics, 123 bands, k·p interpolation between the k-points): 2.5 min on 4 vCPUs (Intel Xeon)."]}}